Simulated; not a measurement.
{"material": "amorphous SiO₂/largely crystalline HfO₂ with an oxide layer of 50% Ba and 50% Dy", "family": "dipole layers between amorphous silica and largely crystalline hafnia", "design": {"dopant": "Dy", "codopant": "Ba", "share": 50}, "added_cations_1e14_per_cm2": {"Ba": 3.63, "Dy": 3.63}, "method": "Learned potentials made this structure. NEP89 quenched the two films, and PET-MAD relaxed them, and then, with every mass set to 25 u, melted the middle of the stack at 5000 K, held it at 3200 K for 4.5 ps, cooled it to 1400 K in 9 ps and then to 100 K, and relaxed it. r²SCAN in our DFT code at 500 eV (PAW, Γ point, dipole correction) then relaxed it for up to 12 steps, towards 0.12 eV/Å. Atoms tagged 0 stayed where the potentials put them, and those tagged 2 moved as one body. The undoped stacks' and crystalline oxides' values were calculated beforehand in our DFT code, with the same PAW files. A threshold shift is the vacuum step of a blank, which is the same stack with a layer of HfO₂, less this stack's. The learned potential is poor for open 4f shells, so it melted Y in place of Dy, and only the DFT relaxation tells the two apart. There Dy is trivalent, with its 4f electrons held in the core, so their levels are left out of the gap.", "check_against_measurements": "This method missed its check: for six elements, differences between mean shifts were 0.32 V off, where 0.25 was allowed and predicting no change gives 0.44. That supports a large change's direction, and not its size. The other quantities are unchecked. No measured shift was compared for Ba. Measured with Dy alone, in other stacks: about −0.25 V from a 1 nm cap, of which an unknown share reached the interface (Van Elshocht et al., Journal of Vacuum Science and Technology B 27, 209, 2009).", "limits": "There is no silicon channel, gate metal or fixed charge, and the layer was put at the interface by hand. The potentials have no explicit long-range electrostatics. PET-MAD's energies favour large dipoles more than r²SCAN's do, so it probably exaggerates differences between layers. The slab's free faces can set its gap. The melt's height is fixed by an assumed volume for each oxide, which the added thickness mostly repeats.", "note": "This is one small glass. Its step scatters from glass to glass by 0.6 to 1.2 V, depending on the layer, so only the mean of many is a prediction. A state's shares are as our DFT code divides it among the atoms, and another division would give other shares.", "caution": "Some of these results are doubtful; see the notes after them.", "zero_of_the_shifts": "The blank only adds HfO₂ to HfO₂, which should shift nothing, yet its vacuum step lies 0.26 ± 0.05 V from that of the stack with no layer, for an unknown cause. So the zero of these shifts is unsure by about that much, and those from the blank were mostly more negative than the measured ones.", "threshold_shift_of_all_cells_V": {"mean": -0.98, "standard_error": 0.08, "cells": 128, "mean_from_the_stack_with_no_layer": -0.715}, "r2SCAN": {"vacuum_step_hafnia_less_silica_eV": 1.519, "slab_gap_eV": 2.765, "highest_filled_state_shares": {"O": 0.95, "Si": 0.0, "Hf": 0.04, "Dy": 0.0, "Ba": 0.0}, "lowest_empty_state_shares": {"O": 0.7, "Si": 0.26, "Hf": 0.0, "Dy": 0.01, "Ba": 0.02}, "threshold_shift_V": -3.043, "largest_force_left_eV_per_angstrom": 0.66, "dopants": {"Ba": {"effective_coordination_number": 5.01, "oxygen_bond_angstrom": 2.67, "share_of_its_oxygens_on_Si": 0.39, "share_of_its_oxygens_on_Hf": 0.72}, "Dy": {"effective_coordination_number": 5.69, "oxygen_bond_angstrom": 2.26, "share_of_its_oxygens_on_Si": 0.47, "share_of_its_oxygens_on_Hf": 0.58}}, "Si_O_Si_bridges": 43, "oxygens_on_one_Si": 10, "O_O_bonds": 0}, "structure_from_the_learned_potentials": {"cell_angstrom": [10.5, 10.5, 29.0], "elements": "O Si Si O O O Si O O O O Si O Si Si O Si Si O O O Si Si O O O O O O O O O Si O O O Si Si O O O Si O O O O Si O Si O Si O O O O Si O O Si Si O O Si Si O O Si O Si O O O Hf O O Hf O O Hf O O O Hf Hf Hf O O Hf O O Hf O O Hf O O O Hf O O O O O O Hf Hf O O O O O O O O O O O Hf Hf O O O O O O Hf Hf O O Hf O O Hf Hf Hf O O O O Hf O Hf Hf Hf O Dy O O Ba O Dy Ba O O Dy Ba O O Ba O Dy O", "tags": "110111100111101011111011101101111001010000000011000001100111110010010000122122112221122122111222111111122111211212221221112122122211222221111221111111111111111111", "positions_angstrom": [[1.513, 2.602, 9.482], [1.747, 8.13, 9.198], [0.545, 3.571, 8.622], [0.32, 2.795, 11.897], [0.084, 4.733, 9.695], [8.044, 2.892, 11.814], [3.911, 3.372, 12.962], [4.433, 6.752, 5.035], [5.133, 9.379, 5.531], [8.906, 9.605, 10.554], [4.853, 5.541, 9.281], [10.078, 6.194, 10.268], [9.36, 0.734, 12.581], [8.955, 9.348, 6.672], [5.866, 9.198, 11.717], [5.259, 4.156, 5.091], [1.847, 6.481, 15.508], [8.578, 9.84, 12.178], [4.277, 9.679, 11.998], [6.965, 10.283, 12.237], [6.735, 5.153, 12.332], [8.358, 6.497, 7.925], [3.392, 10.428, 10.828], [5.306, 2.954, 12.13], [2.728, 3.625, 11.722], [4.256, 7.725, 7.473], [8.708, 6.523, 9.482], [9.886, 6.054, 11.833], [6.817, 6.023, 7.849], [3.133, 2.406, 14.011], [1.753, 6.76, 13.885], [6.112, 7.819, 12.445], [5.796, 0.098, 9.239], [9.848, 2.943, 7.648], [9.446, 10.3, 7.886], [4.473, 0.766, 9.942], [4.066, 5.213, 5.469], [1.749, 2.476, 11.087], [5.896, 3.523, 7.501], [5.955, 1.586, 5.576], [10.474, 4.151, 5.358], [6.244, 3.152, 5.956], [1.408, 8.662, 7.709], [2.59, 8.597, 5.468], [10.284, 9.016, 5.746], [8.441, 7.936, 7.246], [6.672, 3.78, 11.551], [9.578, 1.528, 10.048], [6.064, 0.06, 6.19], [7.864, 3.404, 5.769], [1.165, 8.214, 6.176], [2.559, 4.74, 5.022], [1.379, 4.453, 7.525], [7.279, 0.75, 9.284], [2.318, 0.997, 11.396], [1.242, 4.994, 5.973], [0.971, 6.608, 6.004], [2.656, 6.762, 9.215], [9.368, 2.026, 11.599], [8.824, 0.241, 9.37], [5.905, 9.169, 10.05], [6.713, 3.991, 9.9], [9.262, 3.897, 6.433], [3.867, 6.323, 8.262], [2.546, 9.266, 10.043], [5.434, 0.229, 7.689], [4.122, 8.143, 5.874], [0.481, 7.533, 9.98], [6.134, 4.733, 8.563], [9.126, 5.378, 7.075], [7.634, 10.082, 6.032], [3.843, 5.244, 7.068], [2.222, 2.96, 15.944], [5.572, 7.718, 22.162], [5.571, 10.441, 21.968], [0.345, 2.295, 18.54], [9.072, 7.718, 22.16], [7.324, 5.232, 23.923], [0.334, 7.579, 18.645], [7.33, 6.365, 20.302], [9.074, 10.441, 21.969], [0.321, 2.791, 23.973], [9.072, 3.939, 23.55], [9.111, 4.918, 19.84], [7.352, 2.409, 18.399], [3.821, 5.232, 23.923], [9.07, 2.467, 22.16], [3.886, 2.326, 18.676], [3.821, 8.04, 23.975], [7.321, 2.79, 23.978], [9.059, 10.234, 19.836], [0.256, 1.094, 20.276], [9.069, 8.821, 18.147], [9.073, 9.188, 23.552], [0.322, 8.04, 23.975], [0.323, 10.482, 23.926], [1.92, 6.29, 18.44], [2.096, 4.949, 19.856], [3.865, 6.304, 20.263], [9.14, 1.047, 18.24], [5.542, 3.606, 18.334], [7.347, 9.03, 20.114], [0.276, 9.038, 20.112], [0.321, 5.232, 23.923], [2.072, 3.938, 23.55], [7.326, 7.642, 18.652], [3.911, 1.081, 20.333], [5.788, 8.873, 18.082], [7.322, 10.481, 23.925], [2.105, 1.115, 18.485], [7.369, 1.08, 20.242], [9.074, 5.192, 21.966], [5.61, 1.056, 18.323], [2.073, 10.441, 21.968], [5.572, 5.192, 21.967], [5.572, 2.467, 22.163], [7.404, 3.841, 19.947], [5.572, 3.938, 23.55], [7.321, 6.603, 22.45], [1.486, 4.795, 15.449], [5.741, 6.274, 18.25], [0.256, 6.335, 20.335], [2.072, 2.466, 22.16], [9.059, 6.304, 18.317], [3.822, 2.791, 23.976], [3.822, 1.352, 22.451], [5.577, 4.993, 19.841], [7.322, 8.04, 23.977], [2.071, 5.192, 21.967], [2.072, 9.188, 23.551], [0.372, 3.782, 19.983], [3.813, 9.117, 19.868], [0.321, 6.602, 22.449], [5.573, 9.188, 23.552], [0.32, 1.352, 22.45], [2.072, 7.718, 22.159], [3.822, 10.482, 23.926], [2.108, 3.58, 17.996], [3.769, 3.802, 20.07], [2.058, 10.137, 19.822], [0.476, 7.059, 16.288], [7.321, 1.352, 22.452], [3.821, 6.603, 22.449], [5.59, 10.173, 19.8], [8.907, 8.671, 13.184], [8.064, 6.549, 13.372], [9.211, 3.674, 18.049], [3.94, 2.28, 16.577], [5.551, 4.887, 15.988], [4.102, 4.777, 13.678], [0.722, 4.927, 13.191], [5.675, 0.712, 15.731], [3.291, 6.805, 16.134], [0.65, 1.916, 16.34], [3.78, 7.576, 18.267], [3.94, 6.621, 12.092], [1.789, 8.924, 18.092], [7.668, 6.324, 15.546], [10.256, 9.956, 16.092], [9.463, 4.919, 14.177], [9.389, 5.269, 16.301], [7.126, 2.484, 16.427]]}, "structure_after_r2SCAN": {"cell_angstrom": [10.5, 10.5, 29.0], "elements": "O Si Si O O O Si O O O O Si O Si Si O Si Si O O O Si Si O O O O O O O O O Si O O O Si Si O O O Si O O O O Si O Si O Si O O O O Si O O Si Si O O Si Si O O Si O Si O O O Hf O O Hf O O Hf O O O Hf Hf Hf O O Hf O O Hf O O Hf O O O Hf O O O O O O Hf Hf O O O O O O O O O O O Hf Hf O O O O O O Hf Hf O O Hf O O Hf Hf Hf O O O O Hf O Hf Hf Hf O Dy O O Ba O Dy Ba O O Dy Ba O O Ba O Dy O", "tags": "110111100111101011111011101101111001010000000011000001100111110010010000122122112221122122111222111111122111211212221221112122122211222221111221111111111111111111", "positions_angstrom": [[1.535, 2.536, 9.357], [1.776, 8.06, 9.16], [0.545, 3.571, 8.622], [0.489, 2.613, 11.793], [0.135, 4.72, 9.752], [8.264, 2.938, 11.699], [4.129, 2.863, 12.646], [4.433, 6.752, 5.035], [5.133, 9.379, 5.531], [8.923, 9.549, 10.515], [4.855, 5.528, 9.276], [10.092, 6.228, 10.228], [9.395, 0.682, 12.529], [8.955, 9.348, 6.672], [5.964, 9.064, 11.609], [5.259, 4.156, 5.091], [2.19, 6.184, 14.905], [8.615, 9.792, 12.136], [4.369, 9.461, 11.922], [6.998, 10.207, 12.168], [6.792, 5.01, 12.432], [8.358, 6.497, 7.925], [3.461, 10.243, 10.797], [5.551, 2.785, 11.814], [2.944, 3.342, 11.476], [4.256, 7.725, 7.473], [8.709, 6.504, 9.469], [9.893, 6.151, 11.781], [6.817, 6.023, 7.849], [3.485, 1.592, 13.374], [1.914, 6.429, 13.277], [6.374, 7.713, 12.305], [5.839, 0.072, 9.23], [9.848, 2.943, 7.648], [9.446, 10.3, 7.886], [4.526, 0.682, 9.982], [4.066, 5.213, 5.469], [1.865, 2.262, 10.921], [5.896, 3.523, 7.501], [5.955, 1.586, 5.576], [10.474, 4.151, 5.358], [6.244, 3.152, 5.956], [1.408, 8.662, 7.709], [2.59, 8.597, 5.468], [10.284, 9.016, 5.746], [8.441, 7.936, 7.246], [6.857, 3.745, 11.467], [9.654, 1.458, 9.994], [6.064, 0.06, 6.19], [7.864, 3.404, 5.769], [1.165, 8.214, 6.176], [2.559, 4.74, 5.022], [1.379, 4.453, 7.525], [7.309, 0.749, 9.271], [2.241, 0.727, 11.167], [1.242, 4.994, 5.973], [0.971, 6.608, 6.004], [2.573, 6.643, 9.108], [9.492, 1.947, 11.542], [8.844, 0.204, 9.361], [6.004, 9.104, 9.944], [6.871, 4.084, 9.85], [9.262, 3.897, 6.433], [3.867, 6.323, 8.262], [2.717, 9.088, 9.942], [5.434, 0.229, 7.689], [4.122, 8.143, 5.874], [0.465, 7.559, 9.909], [6.134, 4.733, 8.563], [9.126, 5.378, 7.075], [7.634, 10.082, 6.032], [3.843, 5.244, 7.068], [2.845, 2.694, 15.288], [6.204, 7.237, 21.418], [6.203, 9.961, 21.224], [0.978, 1.848, 17.834], [9.704, 7.237, 21.416], [7.956, 4.751, 23.179], [0.964, 7.183, 17.956], [7.904, 5.871, 19.507], [9.706, 9.96, 21.225], [0.953, 2.31, 23.229], [9.704, 3.458, 22.806], [9.707, 4.44, 19.175], [7.978, 1.86, 17.756], [4.453, 4.752, 23.179], [9.702, 1.986, 21.416], [4.502, 1.873, 17.978], [4.453, 7.56, 23.231], [7.953, 2.309, 23.234], [9.674, 9.719, 19.103], [0.909, 0.632, 19.528], [9.732, 8.39, 17.412], [9.705, 8.707, 22.808], [0.954, 7.559, 23.23], [0.955, 10.002, 23.181], [2.51, 5.824, 17.595], [2.716, 4.534, 19.104], [4.46, 5.844, 19.488], [9.794, 0.59, 17.53], [6.22, 3.088, 17.651], [7.95, 8.527, 19.242], [0.916, 8.596, 19.422], [0.953, 4.752, 23.179], [2.704, 3.457, 22.806], [7.903, 7.103, 17.707], [4.486, 0.588, 19.596], [6.362, 8.411, 17.208], [7.954, 10.0, 23.181], [2.733, 0.683, 17.72], [8.006, 0.576, 19.497], [9.706, 4.711, 21.222], [6.184, 0.568, 17.669], [2.705, 9.96, 21.224], [6.204, 4.711, 21.223], [6.204, 1.986, 21.418], [8.032, 3.326, 19.275], [6.204, 3.458, 22.806], [7.953, 6.122, 21.705], [1.69, 4.521, 14.887], [6.283, 5.745, 17.463], [0.961, 5.872, 19.607], [2.704, 1.986, 21.416], [9.725, 5.877, 17.737], [4.454, 2.31, 23.232], [4.454, 0.871, 21.707], [6.203, 4.531, 19.115], [7.954, 7.559, 23.233], [2.703, 4.711, 21.223], [2.704, 8.707, 22.807], [0.991, 3.332, 19.233], [4.46, 8.617, 19.122], [0.953, 6.121, 21.705], [6.205, 8.708, 22.808], [0.952, 0.871, 21.706], [2.703, 7.238, 21.414], [4.454, 10.001, 23.182], [2.746, 3.18, 17.287], [4.387, 3.341, 19.336], [2.707, 9.705, 19.093], [0.911, 6.827, 15.7], [7.953, 0.872, 21.707], [4.453, 6.122, 21.705], [6.211, 9.634, 19.09], [9.0, 8.669, 13.172], [8.26, 6.505, 13.35], [9.765, 3.222, 17.342], [4.571, 1.923, 15.854], [6.441, 4.018, 15.338], [4.159, 4.028, 13.754], [0.708, 4.687, 12.772], [6.123, -0.062, 15.261], [3.718, 6.565, 15.204], [1.265, 1.632, 15.624], [4.385, 7.104, 17.517], [4.315, 6.258, 12.446], [2.462, 8.488, 17.402], [8.262, 6.351, 15.51], [10.716, 9.688, 15.408], [9.449, 4.593, 13.807], [10.076, 4.871, 15.858], [7.728, 1.774, 15.756]]}, "notes_on_the_results": {"known_limit": "Where our DFT code holds a lanthanide's 4f shell in the core, it uses pslibrary's PAW files with an added f projector. That projector was set by agreement with VASP, so a repeat in VASP isn't wholly independent. "}, "run_times": ["melt and quench of 2 cells with the learned potential PET-MAD, 64 runs (162 atoms): 2,044 to 5,319 s each on 4 vCPUs (AMD EPYC, Intel Xeon).", "r²SCAN relaxation in our DFT code, 128 runs (162 atoms): 120 to 1,355 s each on 16 vCPUs (AMD EPYC, Intel Xeon).", "HSE06 single point in our DFT code, 4 runs (162 atoms): 487 to 841 s each on 16 vCPUs (AMD EPYC)."]}